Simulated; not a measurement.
{"formula": "CaMgSnF6", "space_group": "P312", "property": "phonon spectrum", "method": {"name": "harmonic phonons by finite displacements in r²SCAN", "program": "Our DFT code for the forces and phonopy 4.13 for the interpolation, with our own scripts for the force constants and sums", "known_error": "In our tests of r²SCAN, 11 of 136 crystals with a measured structure had an imaginary mode, and in 7 crystals whose lowest mode was at 20i to 73i cm⁻¹, VASP's lay within 9 cm⁻¹ of it."}, "notes": ["The force constants are from frozen waves at 8 distinct wavevectors, on a superlattice that is at least 14 Å across.", "The LO–TO splitting is from Born charges and ε∞ found by perturbation theory in our DFT code with r²SCAN.", "The optical frequencies at Γ are without the shift of the longitudinal modes.", "The zone's boundary is listed only where a wave doubles the cell.", "The dispersion's lines are in the reciprocal axes of the conventional cell, and run from Γ up to the wave that doubles the primitive cell. A point with * is interpolated, which is least sure for the lowest branches, and can make a real mode imaginary. At ζ = 0 the longitudinal modes have their shift for that direction. A mode with * that lies below the lowest calculated one may be the interpolation's own error.", "A negative frequency is an imaginary one.", "The values leave out spin–orbit coupling.", "The remaining notes are on the crystal's structure and ground state.", "The gap of a halide in r²SCAN is typically 25 to 35% too narrow, by our tests."], "caution": "Some of these results are doubtful; see the notes after them.", "structure": {"cell": {"a": 5.619, "c": 4.94}, "sites": [["Ca", "1a", 0, 0, 0], ["Mg", "1c", "1/3", "2/3", 0], ["Sn", "1f", "2/3", "1/3", 0.5], ["F", "6l", 0.0376, 0.3654, 0.2215]], "relaxed_in": "r²SCAN", "starting_structure": "a calculated one from the Alexandria database"}, "values": {"has_imaginary_modes": true, "most_imaginary_frequency_cm-1": -46, "most_imaginary_at": "Γ", "highest_frequency_cm-1": 515, "optical_frequencies_at_gamma_cm-1": [-46, 91, 91, 111, 128, 128, 148, 191, 191, 204, 204, 221, 286, 286, 306, 306, 332, 358, 358, 359, 366, 410, 410, 414], "highest_longitudinal_frequency_at_gamma_cm-1": 515, "frequencies_at_zone_boundary_cm-1": {"M": [-29, -13, 74, 85, 89, 98, 113, 129, 164, 172, 196, 199, 208, 241, 250, 266, 268, 297, 312, 328, 345, 356, 365, 393, 408, 433, 500], "L": [-24, 52, 72, 76, 84, 89, 95, 118, 143, 162, 171, 184, 206, 220, 265, 280, 290, 294, 331, 332, 349, 367, 368, 396, 409, 430, 432], "A": [79, 79, 90, 90, 97, 106, 106, 124, 140, 151, 209, 209, 251, 260, 260, 272, 272, 287, 287, 348, 350, 350, 358, 401, 401, 402, 495]}, "dispersion_cm-1": {"(ζ, 0, 0)": {"ζ = 0": [-46, 0, 0, 0, 91, 111, 128, 128, 148, 157, 191, 197, 204, 221, 238, 286, 290, 306, 307, 332, 358, 359, 366, 389, 410, 414, 515], "ζ = 1/4*": [-47, 41, 55, 84, 84, 103, 112, 131, 140, 162, 192, 206, 213, 214, 240, 278, 278, 305, 312, 328, 355, 361, 367, 391, 410, 420, 506], "ζ = 7/24*": [-47, 46, 62, 80, 91, 101, 113, 129, 143, 164, 191, 204, 215, 220, 240, 275, 276, 305, 311, 328, 354, 362, 364, 391, 409, 423, 504], "ζ = 1/2": [-29, -13, 74, 85, 89, 98, 113, 129, 164, 172, 196, 199, 208, 241, 250, 266, 268, 297, 312, 328, 345, 356, 365, 393, 408, 433, 500]}, "(ζ, ζ, 0)": {"ζ = 0": [-46, 0, 0, 0, 91, 111, 128, 128, 148, 157, 191, 197, 204, 221, 238, 286, 290, 306, 307, 332, 358, 359, 366, 389, 410, 414, 515], "ζ = 1/3*": [39, 59, 74, 75, 87, 90, 109, 118, 170, 177, 195, 213, 217, 239, 247, 273, 275, 300, 309, 311, 329, 360, 364, 367, 432, 450, 489], "ζ = 1/2": [-29, -13, 74, 85, 89, 98, 113, 129, 164, 172, 196, 199, 208, 241, 250, 266, 268, 297, 312, 328, 345, 356, 365, 393, 408, 433, 500]}, "(0, 0, ζ)": {"ζ = 0": [-46, 0, 0, 0, 91, 91, 128, 128, 132, 191, 191, 204, 204, 214, 221, 286, 286, 306, 306, 344, 358, 358, 366, 410, 410, 414, 496], "ζ = 1/4*": [46, 50, 56, 79, 104, 106, 115, 124, 138, 179, 198, 201, 216, 221, 245, 283, 286, 294, 302, 346, 348, 359, 362, 401, 407, 408, 493], "ζ = 1/2": [79, 79, 90, 90, 97, 106, 106, 124, 140, 151, 209, 209, 251, 260, 260, 272, 272, 287, 287, 348, 350, 350, 358, 401, 401, 402, 495]}}, "density_of_states": {"bin_width_cm-1": 40, "percent_of_modes": [2, 10, 14, 7, 9, 8, 9, 10, 11, 8, 8, 2, 2], "percent_imaginary": 1.2}, "mean_frequency_cm-1": null, "zero_point_energy_meV_per_atom": null, "vibrational_entropy_J_per_K_mol_atoms": null, "isochoric_heat_capacity_J_per_K_mol_atoms": null}, "ground_state": {"method": "r²SCAN", "program": "our DFT code", "energy_above_hull_meV_per_atom": 123, "magnetic_order": "none"}, "notes_on_the_results": {"notes": ["There are imaginary modes at 4 of the 8 wavevectors that were calculated. The lowest calculated mode is 46i cm⁻¹ at Γ. It has 83% of its kinetic energy on F. F moves furthest. So the crystal would distort at 0 K, unless zero-point motion prevents it. Heat can make such a structure stable, which harmonic phonons can't show.", "The sums over the modes don't count as values, since they need every mode to be real. With every imaginary mode, which is 1.2% of all, taken as a real one of the same size, the sums over the zone give a mean frequency of 234 cm⁻¹, a zero-point energy of 43.5 meV per atom, and at 298 K an entropy of 28.8 and a heat capacity of 22.0 J/(K·mol of atoms)."]}, "run_times": {"this_property": ["Our DFT code, r²SCAN single point, 47 runs: from 11 s (9 atoms, 96 k-points) to 24 s (18 atoms, 48 k-points) on 4 vCPUs (Intel Xeon), summing to 15 min.", "Our DFT code, r²SCAN single point, 43 runs: from 10 s (27 atoms, 32 k-points) to 40 s (54 atoms, 16 k-points) on 16 vCPUs, summing to 12 min.", "Our DFT code, r²SCAN DFPT permittivity and Born charges with their ground state (9 atoms, 80 k-points, further k-points of its own for the field's response): 17 s on 4 vCPUs (Intel Xeon).", "phonopy, phonon spectrum and thermal properties from given force constants (9 atoms): 3 s on 4 vCPUs (Intel Xeon).", "phonopy, phonon density of states from given force constants (9 atoms): 3 s on 4 vCPUs (Intel Xeon).", "phonopy, phonon dispersion from given force constants (9 atoms): 2 s on 4 vCPUs (Intel Xeon).", "Together these used 4.3 vCPU-hours."]}}